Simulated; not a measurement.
{"formula": "Bi2Fe4O9", "space_group": "Pbam", "property": "a calculation that gave no result", "of": {"calculation": "the electrons' response", "settings": {"functional": "hse06"}}, "method": {"name": "the electrons' response in HSE06, for the crystal as relaxed in r²SCAN+U (U = 2.5 eV on Fe)", "program": "dft"}, "notes": ["The remaining notes are on the crystal's structure and ground state.", "In our tests on oxides, the gap in r²SCAN with a U missed measured ones by 0.5 eV on average, and was about as often too wide as too narrow.", "r²SCAN+U can choose the wrong magnetic order, or give one to a crystal that really has none."], "caution": "The crystal's structure or ground state is in some doubt; see the notes after the results.", "structure": {"cell": {"a": 8.036, "b": 8.462, "c": 6.036}, "sites": [["Bi", "4g", 0.1796, 0.3245, 0], ["Fe", "4e", 0, 0, 0.2592], ["Fe", "4h", 0.1474, 0.6637, 0.5], ["O", "2d", 0, 0.5, 0.5], ["O", "4g", 0.1503, 0.0692, 0], ["O", "4h", 0.134, 0.0931, 0.5], ["O", "8i", 0.1304, 0.7938, 0.2415]], "relaxed_in": "r²SCAN+U (U = 2.5 eV on Fe)", "starting_structure": "a calculated one from the Materials Project"}, "ground_state": {"method": "r²SCAN+U", "program": "dft", "energy_above_hull_meV_per_atom": 0, "magnetic_order": "antiferromagnetic"}, "notes_on_the_results": {"notes": ["It was stopped before it finished.", "The remaining notes are on the crystal's structure and ground state.", "The crystal's relaxation began in space group Pnma with 60 atoms in the primitive cell, and ended within 0.03 Å of the higher symmetry of space group Pbam.", "In its magnetic order, a distortion shifts atoms by up to 0.01 Å, which is averaged out in the structure that is given."]}, "run_times": {"this_calculation": ["HSE06 single point (60 atoms, 8 k-points, spin-polarised): 3.6 min on 16 vCPUs (AMD EPYC).", "HSE06 DFPT permittivity and Born charges with their ground state, unfinished (60 atoms, 8 k-points, spin-polarised): 10 h on 32 vCPUs (AMD EPYC).", "Together these used 321 vCPU-hours."]}}